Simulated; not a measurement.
{"formula": "Ba2Sr2Ca3", "space_group": "R-3m", "property": "Bader charges", "method": {"name": "r²SCAN, with Bader's analysis of the density", "program": "our DFT code", "known_error": "In our tests on over 100 crystals, our DFT code's and VASP's mean charges of an element differed by 0.01 e in the median, and by about 0.3 e at most, in perchlorates, where our DFT code's match a calculation with all the electrons."}, "notes": ["Sites are numbered by element in the order of the structure's list, and are given only where an element's atoms differ by 0.05 e or more.", "A Bader charge is not an oxidation state: in a salt it's usually smaller, and in an alloy it also counts how the atoms share the space.", "Our own script averages the atoms' charges, and gives any maximum of the density on a bond between two like atoms of a non-metal or metalloid to those atoms.", "Electrons between the atoms, as in an electride, count as an atom's unless the density has a maximum there."], "structure": {"cell": {"a": 6.68, "c": 28.475}, "sites": [["Ba", "6c", 0, 0, 0.141], ["Sr", "6c", 0, 0, 0.2891], ["Ca", "3a", 0, 0, 0], ["Ca", "6c", 0, 0, 0.4299]], "relaxed_in": "r²SCAN", "starting_structure": "a calculated one from the Alexandria database"}, "values": {"mean_charges_e": {"Ba": 0.43, "Sr": 0.83, "Ca": -0.82}, "charges_of_unlike_sites_e": {"Ca1": -0.88, "Ca2": -0.8}, "mean_basin_volumes_Å3": {"Ba": 48.2, "Sr": 35.9, "Ca": 65.9}, "electrons_outside_the_atoms_per_formula_unit": 0.04}, "ground_state": {"method": "r²SCAN", "program": "our DFT code", "energy_above_hull_meV_per_atom": 41, "magnetic_order": "none"}, "notes_on_the_results": {"notes": ["The density has maxima away from the nuclei, whose 0.04 electrons per formula unit belong to no atom."]}, "run_times": {"this_property": ["Our DFT code, r²SCAN single point with Bader charges (7 atoms, 256 k-points): 24 s on 4 vCPUs (AMD EPYC)."]}}